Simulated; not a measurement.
{"formula": "Hf2Ni2Sb", "space_group": "P4/mbm", "property": "orbital make-up of the electronic states", "method": {"name": "r²SCAN, with Löwdin's projections of the states", "program": "our DFT code", "known_error": "In our tests on 61 crystals, our DFT code and VASP agreed within 0.05 eV on a centre and 1 point on a share nine times in ten, but another choice of orbitals often changes a share by 10 to 60% of itself, and typically moves a centre by 0.1 eV, or by 0.3 for an early metal's d and 0.7 for a metal's p."}, "notes": ["Our DFT code projects the states on free atoms' orbitals, made orthogonal by Löwdin's method, and our own script averages over energy, so counts and shares are approximate.", "A shell's centre is the mean energy of the middle 80% of its filled states, over all its element's atoms, and its marks are the means around their 10% and 90% points. Its count includes its share of the bonds, so a formally empty shell has one too.", "Energies are from the Fermi level, and states are counted down to −12 eV, or −17 for Hf 5d, Sb 5s and Sb 5p. A shell may have gaps between its marks, so its centre is a mean and needn't be a level. Weight in a distant band can pull a mark far out, and the centre too.", "Densities of states are of both spins, and are converged to about 5%, except beside narrow peaks and in dips. Those at the Fermi level are averaged over about 0.1 eV, so beside a steep edge they take in its tail.", "The rest of the states lies in shells that aren't named, such as most elements' outer s, or in no orbital, as between the atoms. Most metals' empty p shells aren't projected on, so their neighbours' counts and shares take in part of that weight.", "These states are calculated without spin–orbit coupling, which would split Hf 5d and Sb 5p."], "values": {"filled_shells": {"Hf 5d": {"electrons_per_atom": 3.1, "centre_eV": -2.73, "lower_mark_eV": -6.1, "upper_mark_eV": -0.5}, "Ni 3d": {"electrons_per_atom": 8.9, "centre_eV": -2.26, "lower_mark_eV": -3.6, "upper_mark_eV": -1.1}, "Sb 5s": {"electrons_per_atom": 1.5, "centre_eV": -10.73, "lower_mark_eV": -11.7, "upper_mark_eV": -6.1}, "Sb 5p": {"electrons_per_atom": 3.7, "centre_eV": -4.32, "lower_mark_eV": -6.5, "upper_mark_eV": -1.0}}, "states_at_the_fermi_level_per_eV_per_atom": 0.32, "mean_states_per_eV_per_atom_in_ranges_from_the_fermi_level": {"−1.5 to 0 eV": 0.91, "−0.3 to 0 eV": 0.4, "0 to 0.3 eV": 0.3, "0 to 1.5 eV": 0.6}, "shares_at_the_fermi_level_percent": {"Hf 5d": 52, "Ni 3d": 25, "Sb 5p": 6, "Sb 5s": 1, "the rest": 16}, "states_at_the_fermi_level_per_eV_per_atom_of_its_element": {"Hf 5d": 0.42, "Ni 3d": 0.2, "Sb 5s": 0.018, "Sb 5p": 0.099}}, "structure": {"cell": {"a": 6.754, "c": 3.671}, "sites": [["Hf", "4g", 0.1655, 0.6655, 0], ["Ni", "4h", 0.3736, 0.8736, 0.5], ["Sb", "2b", 0, 0, 0.5]], "relaxed_in": "r²SCAN", "starting_structure": "a calculated one from the Open Quantum Materials Database"}, "ground_state": {"method": "r²SCAN", "program": "our DFT code", "energy_above_hull_meV_per_atom": 21, "magnetic_order": "none"}, "notes_on_the_results": {"notes": ["Within 1.5 eV of the Fermi level the density of states, per eV and atom and averaged over about 0.1 eV, is highest (1.39) at the lower end of that range. Within 1.5 eV of the Fermi level it is lowest (0.29) at +0.10 eV."]}, "run_times": {"this_property": ["Our DFT code, r²SCAN single point with density of states (10 atoms, 360 k-points, 1,800-point k-mesh for the density of states): 35 s on 16 vCPUs (Intel Xeon)."]}}